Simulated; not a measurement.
{"formula": "PbVO2(SeO3)F", "space_group": "Pbca", "property": "relaxed structure and ground state", "method": {"name": "vdW-DF2", "program": "VASP 6.6.1", "in_general": "The crystal is relaxed with density functional theory in VASP, a plane-wave PAW code, using vdW-DF2, a nonlocal van der Waals functional, with spin. DFT starts from a learned potential's guess (PET-MAD or PET-OMat) where that lies near the starting structure, and from the starting structure too where the guess goes far. A few collinear magnetic orders are tried wherever a moment survives, and the relaxation keeps the starting symmetry unless such an order lowers it. All this is at 0 K, for perfectly ordered crystals, without zero-point energy, spin–orbit coupling or a Hubbard U. VASP gives the energies, forces and stresses, and our own optimiser moves the atoms and the cell, with the stress corrected for the finite cutoff.", "caveats": ["Spin–orbit coupling, which is left out, may narrow this gap. In our tests on 186 insulators with lead, pooled over methods from PBE and r²SCAN to hybrids and G₀W₀, it took 0.3 eV off the gap in the median, and up to 1.4."]}, "structure": {"cell": {"a": 8.345, "b": 13.346, "c": 10.12}, "sites": [["Pb", "8c", 0.1411, 0.1741, 0.2357], ["V", "8c", 0.0871, 0.5969, 0.9473], ["Se", "8c", 0.1756, 0.5914, 0.5549], ["O", "8c", 0.0484, 0.0142, 0.3718], ["O", "8c", 0.1327, 0.6118, 0.3912], ["O", "8c", 0.1319, 0.1536, 0.5692], ["O", "8c", 0.186, 0.6656, 0.8385], ["O", "8c", 0.231, 0.0397, 0.0561], ["F", "8c", 0.0992, 0.7011, 0.1002]], "relaxed_in": "vdW-DF2", "starting_structure": "a measured one from the Crystallography Open Database", "before_relaxation": {"space_group": "Pbca", "cell": {"a": 8.147, "b": 13.026, "c": 9.812}, "sites": [["Pb", "8c", 0.142, 0.1733, 0.2343], ["V", "8c", 0.0827, 0.5972, 0.9502], ["Se", "8c", 0.1724, 0.5891, 0.55], ["O", "8c", 0.0449, 0.0155, 0.3717], ["O", "8c", 0.1336, 0.6076, 0.3845], ["O", "8c", 0.1411, 0.152, 0.5681], ["O", "8c", 0.1766, 0.6664, 0.8364], ["O", "8c", 0.2279, 0.04, 0.054], ["F", "8c", 0.0977, 0.7014, 0.0997]]}}, "values": {"volume_Å3_per_atom": 15.65, "density_g_per_cm3": 5.14, "formation_energy_eV_per_atom": -1.928, "band_gap_eV": 2.65, "least_direct_gap_eV": 2.65, "magnetic_order": "none"}, "measured": ["Measured at an unlisted temperature: a = 8.147 Å, b = 13.026 Å and c = 9.812 Å (Cao et al., Inorganic Chemistry, 2014; COD 4340647). The relaxed volume is 8.2% larger. In the measured cell, the relaxed fractional coordinates put every atom within 0.09 Å of its measured place."], "notes_on_the_results": {"notes": ["Relaxed PbVO₂(SeO₃)F: space group Pbca, 72 atoms in the primitive cell, 15.65 Å³ per atom, 5.14 g/cm³", "Neighbours: Pb has 2 F at 2.59 and 2.63 Å and 6 O at 2.59 to 2.85 Å [1 more O at 3.39 Å]. V has 5 O (2 at 1.65 to 1.70, 2 at 1.98 to 2.02 and 1 at 2.42 Å, the nearest two 106° apart) and 1 F at 2.08 Å [VO₅F octahedron, uneven bonds, angles 76 to 106°]. Se has 3 O (1 at 1.72 and 2 at 1.81 Å) [SeO₃ trigonal pyramid]. O1 has 2 V at 1.70 and 2.42 Å and 1 Pb at 2.66 Å. O2 has 1 Se at 1.72 Å and 2 Pb at 2.59 and 2.75 Å. O3 and O5 have 1 Se at 1.81 Å, 1 V at 1.98 to 2.02 Å (Se–O–V 124 to 129°) and 1 Pb at 2.66 to 2.85 Å. O4 has 1 V at 1.65 Å and 1 Pb at 2.78 Å (V–O–Pb 159°). F has 1 V at 2.08 Å and 2 Pb at 2.59 and 2.63 Å. The shortest V–V distance is 3.15 Å and Pb–V 3.84 Å.", "Formation energy: −1.928 eV per atom, from fcc Pb (space group Fm-3m), bcc V (space group Im-3m), trigonal Se (space group P3_121), O₂ molecules and F₂ molecules.", "Magnetism: no moments survive from a start with parallel spins.", "Band gap (vdW-DF2): 2.65 eV, direct, at Γ. Spin–orbit coupling, which is left out, may narrow this gap. In our tests on 186 insulators with lead, pooled over methods from PBE and r²SCAN to hybrids and G₀W₀, it took 0.3 eV off the gap in the median, and up to 1.4."]}, "run_times": {"this_calculation": ["The learned potential PET-OMat, first guess at the structure, which DFT may not use (72 atoms): 13 s on 4 vCPUs (Intel Xeon).", "VASP, vdW-DF2 single point (72 atoms, 8 k-points, spin-polarised, light settings): 20 min on 32 vCPUs (Intel Xeon).", "The learned potential PET-OMat, finite-difference Hessian to precondition DFT's relaxation, 2 runs (72 atoms): 17 to 20 s each on 4 vCPUs.", "VASP, vdW-DF2 relaxation, 2 runs (72 atoms): 89 min (8 k-points, 8 steps) and 3.0 h (24 k-points, 5 steps) on 32 vCPUs.", "VASP, vdW-DF2 single point with band energies (72 atoms, 12 k-points, bands at 32 k-points): 2.3 h on 32 vCPUs (Intel Xeon).", "Together these used 227 vCPU-hours."]}}